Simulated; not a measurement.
{"formula": "TiSn3O8", "space_group": "Immm", "property": "surface energy and band edges", "of": {"face": "(0 0 1)", "termination": "2 O, with TiSn3O4 at 1.27 Å beneath it as cut"}, "method": {"name": "r²SCAN on a slab, with HSE06 for the band edges that are marked so", "program": "dft", "known_error": "In our tests on ten faces, ionisation energies were on average 0.4 eV off in HSE06 and 0.8 in r²SCAN, and up to 1.1 and 1.7 too low (MgO), and seven faces' affinities 0.3 and 0.4 eV off on average, and up to 0.9 and 1.2; the surface energy is untested."}, "notes": ["The band edges are the crystal's own, and leave out the face's states in the gap.", "The cut breaks 9.5 Sn–O (2.07 Å) bonds per nm², for the two new faces together.", "The slab is bare and stoichiometric. A learned potential (PET-OMat) chose its cut and starting positions, from which r²SCAN relaxed it, with its middle held. A reconstruction may have been missed.", "The values leave out spin–orbit coupling.", "The remaining notes are on the crystal's structure and ground state.", "The gap in r²SCAN is typically 20 to 30% too narrow, by our tests."], "caution": "Some of these results are doubtful; see the notes after them.", "structure": {"cell": {"a": 6.291, "b": 6.669, "c": 6.681}, "sites": [["Ti", "2a", 0, 0, 0], ["Sn", "2b", 0, 0.5, 0.5], ["Sn", "4f", 0.2492, 0.5, 0], ["O", "4g", 0, 0.2997, 0], ["O", "4h", 0, 0.1964, 0.5], ["O", "8m", 0.2392, 0, 0.1906]], "relaxed_in": "r²SCAN", "starting_structure": "an ordered model of a disordered alloy, made by putting other elements into a structure from the Materials Project or the Crystallography Open Database and relaxing it with the learned potential PET-OMat", "slab": {"atoms": 72, "thickness_A": 20.0, "surface_cell": {"a": 6.29, "b": 6.67, "gamma": 90.0}}}, "values": {"surface_energy_J_per_m2": 1.07, "ionisation_energy_eV": 7.72, "electron_affinity_eV": 5.25, "ionisation_energy_hse06_eV": 8.58, "electron_affinity_hse06_eV": 4.82, "gap_at_face_eV": 2.34, "empty_surface_states_below_conduction_bottom_eV": 0.13, "tensile_surface_stress_averaged_over_directions_N_per_m": 0.8, "outer_atoms_move_out_from_slab_middle_A": {"O": 0.0}}, "ground_state": {"method": "r²SCAN", "program": "dft", "energy_above_hull_meV_per_atom": 28, "magnetic_order": "none"}, "notes_on_the_results": {"notes": ["The surface stress isn't converged with thickness: a thinner slab gives 1.4 N/m."]}, "run_times": {"this_property": ["The learned potential PET-OMat, first guess at the structure, which DFT may not use (12 atoms): 9 s on 4 vCPUs (AMD EPYC).", "The learned potential PET-OMat, screening and relaxations of candidate slabs, 3 runs (at most 128 atoms): from 69 s (1 face) to 6.3 min (13 faces) on 16 vCPUs, summing to 9.2 min.", "r²SCAN relaxation in a fixed cell, 6 runs (9 k-points, cell with vacuum): from 14 s (48 atoms, 6 steps) to 28 s (72 atoms, 7 steps) on 16 vCPUs (AMD EPYC), summing to 2.1 min.", "r²SCAN single point, 8 runs: from 8 s (12 atoms, 96 k-points) to 39 s (48 atoms, 12 k-points, cell with vacuum) on 4 vCPUs (AMD EPYC), summing to 2.9 min.", "r²SCAN single point, 5 runs (cell with vacuum): from 13 s (36 atoms, 16 k-points) to 23 s (72 atoms, 12 k-points) on 16 vCPUs (AMD EPYC), summing to 1.7 min.", "r²SCAN single point with band energies, 3 runs (cell with vacuum): from 36 s (72 atoms, 12 k-points, bands at 16 k-points) to 56 s (60 atoms, 16 k-points, bands at 24 k-points) on 16 vCPUs (AMD EPYC), summing to 2.2 min.", "r²SCAN single point with band energies, 2 runs (12 atoms, bands at 1 k-point): 6 s (4×4×4 k-mesh) and 6 s (45 k-points) on 4 vCPUs (AMD EPYC).", "HSE06 single point with band energies (12 atoms, 4×4×4 k-mesh, bands at 1 k-point): 16 s on 16 vCPUs (AMD EPYC).", "HSE06 single point, 3 runs (cell with vacuum): from 3.8 min to 4.3 min (both of those: 48 atoms, 4 k-points) on 16 vCPUs (AMD EPYC), summing to 12 min.", "Together these used 7.6 vCPU-hours.", "These runs were for 3 cuts of its faces together."]}}